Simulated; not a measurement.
{"formula": "Cu2ZnGeTe4", "space_group": "I-42m", "property": "plasma frequency and Fermi velocity", "method": {"name": "r²SCAN+rVV10", "program": "The DFT code and BoltzTraP2 26.3.1", "known_error": "In our tests on 28 metals, its plasma frequencies missed the measured ones by 13% in the median and were mostly too high, most of all in the magnets Fe and FeSn, at 1.7 and 2.6 times the measured."}, "notes": ["BoltzTraP2 interpolated the bands from 625 irreducible k-points. The sums over the Fermi surface are at 300 K, without spin–orbit coupling. The plasma frequency is Drude's, unscreened. All electrons are taken to have one mean free path λ, which isn't calculated. Correlations that make electrons heavier are left out.", "The remaining notes are on the crystal's structure and ground state.", "r²SCAN+rVV10 puts Cu's and Ag's filled d levels too high, so such a compound's gap is typically 0.6 to 1.1 eV too narrow, and can close."], "caution": "Some of these results are doubtful; see the notes after them.", "values": {"plasma_frequency_eV": 0.53, "rms_fermi_velocity_1e5_m_per_s": 2.88, "resistivity_times_mean_free_path_1e-16_ohm_m2": 556, "lowest_plasma_frequency_eV": 0.49, "highest_plasma_frequency_eV": 0.55, "resistivity_times_mean_free_path_along_best_axis_1e-16_ohm_m2": 539, "resistivity_times_mean_free_path_along_worst_axis_1e-16_ohm_m2": 594}, "structure": {"cell": {"a": 5.996, "c": 11.911}, "sites": [["Cu", "4d", 0, 0.5, 0.25], ["Zn", "2a", 0, 0, 0], ["Ge", "2b", 0, 0, 0.5], ["Te", "8i", 0.2487, 0.2487, 0.3674]], "relaxed_in": "r²SCAN+rVV10", "starting_structure": "a calculated one from the Materials Project"}, "ground_state": {"method": "r²SCAN+rVV10", "program": "dft", "energy_above_hull_meV_per_atom": 14, "magnetic_order": "none"}, "notes_on_the_results": {"notes": ["The plasma frequency is 0.55 eV in the ab plane and 0.49 along c, with a root mean square of 0.53.", "The resistivity times λ is 539 × 10⁻¹⁶ Ω m² in the ab plane and 594 along c, with a harmonic mean of 556.", "In this method it has few carriers, whose number rests on a slight overlap of the bands, so these figures are only rough."]}, "run_times": {"this_property": ["r²SCAN+rVV10 single point with band energies (8 atoms, 200 k-points, bands at 46 k-points): 21 s on 4 vCPUs (AMD EPYC).", "r²SCAN+rVV10 single point with band energies, 6 runs (8 atoms, 200 k-points): from 13 s (bands at 100 k-points) to 46 s (bands at 278 k-points) on 16 vCPUs, summing to 3.0 min.", "BoltzTraP2, band interpolation and Boltzmann transport, 4 runs (8 atoms, 4 bands): from 2 s (46 irreducible k-points) to 5 s (625 irreducible k-points) on 4 vCPUs (AMD EPYC), summing to 12 s.", "Together these used 50 vCPU-minutes."]}}